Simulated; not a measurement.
{"formula": "Rb5TlF6", "space_group": "C2/m", "property": "electric field gradients and quadrupole couplings", "method": {"name": "r²SCAN", "program": "dft", "known_error": "In our tests on 74 crystals, 83 quadrupole couplings of various elements lay typically 10% from the measured ones, and within 25% four times in five, though small ones can be far off."}, "notes": ["The gradients are for atoms at rest. Vzz is the tensor's principal value of largest size. A coupling is the size of eQVzz/h, for the isotope's tabulated quadrupole moment Q (Stone, IAEA, INDC(NDS)-0833, 2021). A site's number counts its element's sites in the structure's order.", "Spin–orbit coupling is left out, which can move the gradients at and beside Tl. In our tests it moved some heavy elements' by next to nothing, and Bi's in Bi₂Se₃ by over half.", "We haven't compared a gradient at Tl with measurement, so the known error doesn't cover it.", "The remaining notes are on the crystal's structure and ground state.", "Without spin–orbit coupling, the gap in r²SCAN of a halide of Tl or Pb is typically about 10% too narrow.", "With spin–orbit coupling a gap in r²SCAN is usually too narrow, so it needn't be nearer the real one than the gap without."], "caution": "Some of these results are doubtful; see the notes after them.", "structure": {"cell": {"a": 6.886, "b": 11.927, "c": 6.884, "beta": 109.47}, "sites": [["Rb", "2a", 0, 0, 0], ["Rb", "4g", 0, 0.3342, 0], ["Rb", "4h", 0, 0.1669, 0.5], ["Tl", "2d", 0, 0.5, 0.5], ["F", "4i", 0.2516, 0, 0.7487], ["F", "8j", 0.249, 0.3343, 0.7498]], "relaxed_in": "r²SCAN", "starting_structure": "a calculated one from the Alexandria database"}, "values": {"sites": {"Rb1": {"Vzz_1e21_V_per_m2": -1.12, "asymmetry": 0.47, "Vzz_axis": "at 45° to its shortest bond (to F)", "isotope": "87Rb", "quadrupole_coupling_size_MHz": 3.61, "highest_NQR_line_MHz": 1.87}, "Rb2": {"Vzz_1e21_V_per_m2": -0.68, "asymmetry": 0.42, "Vzz_axis": "at 28° to its shortest bond (to F)", "isotope": "87Rb", "quadrupole_coupling_size_MHz": 2.19, "highest_NQR_line_MHz": 1.13}, "Rb3": {"Vzz_1e21_V_per_m2": 0.71, "asymmetry": 0.11, "Vzz_axis": "at 54° to its shortest bond (to F)", "isotope": "87Rb", "quadrupole_coupling_size_MHz": 2.29, "highest_NQR_line_MHz": 1.15}, "Tl": {"Vzz_1e21_V_per_m2": -0.177, "asymmetry": 0.97}, "F1": {"Vzz_1e21_V_per_m2": 1.24, "asymmetry": 0.05}, "F2": {"Vzz_1e21_V_per_m2": 1.24, "asymmetry": 0.02}}}, "ground_state": {"method": "r²SCAN", "program": "dft", "energy_above_hull_meV_per_atom": 8, "magnetic_order": "none"}, "notes_on_the_results": {"notes": ["Where the asymmetry is near 1, Vzz's sign and axis say little."]}, "run_times": {"this_property": ["r²SCAN single point with electric field gradients (12 atoms, 160 k-points): 22 s on 4 vCPUs (Intel Xeon)."]}}